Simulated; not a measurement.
{"formula": "Ti4Mn3Co", "space_group": "Pmmm", "property": "Bader charges", "method": {"name": "r²SCAN, with Bader's analysis of the density", "program": "our DFT code", "known_error": "In our tests on over 100 crystals, our DFT code's and VASP's mean charges of an element differed by 0.01 e in the median, and by about 0.3 e at most, in perchlorates, where our DFT code's match a calculation with all the electrons."}, "notes": ["Sites are numbered by element in the order of the structure's list, and are given only where an element's atoms differ by 0.05 e or more.", "A Bader charge is not an oxidation state: in a salt it's usually smaller, and in an alloy it also counts how the atoms share the space.", "Our own script averages the atoms' charges, and gives any maximum of the density on a bond between two like atoms of a non-metal or metalloid to those atoms.", "Electrons between the atoms, as in an electride, count as an atom's unless the density has a maximum there.", "The remaining notes are on the crystal's structure and ground state.", "r²SCAN puts the magnetic metals Cr, Fe and Co too low in energy beside many of their compounds, so one that has been made can seem unstable, most of all where that element is among its competing phases.", "r²SCAN can give a metal moments that are too large, or that the real one lacks, and can choose the wrong order."], "values": {"mean_charges_e": {"Ti": 1.14, "Mn": -1.06, "Co": -1.39}, "charges_of_unlike_sites_e": {"Ti1": 1.08, "Ti2": 1.2, "Ti3": 1.14, "Mn1": -1.0, "Mn2": -1.09}, "mean_basin_volumes_Å3": {"Ti": 10.4, "Mn": 16.9, "Co": 17.3}}, "structure": {"cell": {"a": 3.005, "b": 4.265, "c": 8.561}, "sites": [["Ti", "1a", 0, 0, 0], ["Ti", "1c", 0, 0, 0.5], ["Ti", "2r", 0, 0.5, 0.255], ["Mn", "1f", 0.5, 0.5, 0], ["Mn", "2s", 0.5, 0, 0.247], ["Co", "1h", 0.5, 0.5, 0.5]], "relaxed_in": "r²SCAN", "starting_structure": "a calculated one from the Alexandria database"}, "ground_state": {"method": "r²SCAN", "program": "our DFT code", "energy_above_hull_meV_per_atom": 16, "magnetic_order": "ferrimagnetic"}, "run_times": {"this_property": ["Our DFT code, r²SCAN single point with Bader charges (8 atoms, 800 k-points, spin-polarised): 49 s on 16 vCPUs (AMD EPYC)."]}}